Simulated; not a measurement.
{"formula": "UMnAsN", "space_group": "P4/nmm", "property": "Bader charges", "method": {"name": "r²SCAN, with Bader's analysis of the density", "program": "our DFT code", "known_error": "In our tests on over 100 crystals, our DFT code's and VASP's mean charges of an element differed by 0.01 e in the median, and by about 0.3 e at most, in perchlorates, where our DFT code's match a calculation with all the electrons."}, "notes": ["A Bader charge is not an oxidation state: in a salt it's usually smaller, and in an alloy it also counts how the atoms share the space.", "Our own script averages the atoms' charges, and gives any maximum of the density on a bond between two like atoms of a non-metal or metalloid to those atoms.", "Electrons between the atoms, as in an electride, count as an atom's unless the density has a maximum there.", "The values leave out spin–orbit coupling.", "The remaining notes are on the crystal's structure and ground state.", "A partly filled 5f shell has several states in r²SCAN, and a calculation can end in one that is up to 0.1 eV per atom above the lowest, with another gap and another ranking of the magnetic orders. In our tests, r²SCAN's volumes for metals with moments on uranium ran from 4% too small to 7% too large. In our tests against measurement, r²SCAN bound U₂N₃ too strongly, by 0.12 to 0.15 eV per atom, though it had UN's formation energy right.", "DFT can miss strong correlation in the 5f bands of uranium, so the real states at the Fermi level may be quite different.", "r²SCAN can give a metal moments that are too large, or that the real one lacks, and can choose the wrong order."], "caution": "The crystal's structure or ground state is in some doubt; see the notes after the results.", "structure": {"origin_choice": 2, "cell": {"a": 3.946, "c": 8.819}, "sites": [["U", "2c", 0.25, 0.25, 0.3717], ["Mn", "2a", 0.75, 0.25, 0], ["As", "2c", 0.25, 0.25, 0.8232], ["N", "2b", 0.75, 0.25, 0.5]], "relaxed_in": "r²SCAN", "starting_structure": "a guess, made by putting other elements into a known structure and scaling its cell"}, "values": {"mean_charges_e": {"U": 2.14, "Mn": 0.69, "As": -1.31, "N": -1.52}, "mean_basin_volumes_Å3": {"U": 18.6, "Mn": 13.1, "As": 25.1, "N": 11.9}}, "ground_state": {"method": "r²SCAN", "program": "our DFT code", "energy_above_hull_meV_per_atom": 0, "magnetic_order": "antiferromagnetic"}, "notes_on_the_results": {"notes": ["The remaining notes are on the crystal's structure and ground state.", "The ground state's moments on uranium are the spins alone, without the orbital moments that spin–orbit coupling brings. The real moments on uranium, and their order, may be quite different, and in many such metals they vanish.", "In its magnetic order, a distortion strains the crystal by up to 0.6% and shifts atoms by up to 0.02 Å, which is averaged out in the structure that is given.", "Spin–orbit coupling takes the ground state's density of states at the Fermi level from 0.46 to 0.24 per eV per atom."]}, "run_times": {"this_property": ["Our DFT code, r²SCAN single point with Bader charges (16 atoms, 324 k-points, spin-polarised): 97 s on 16 vCPUs (Intel Xeon)."]}}